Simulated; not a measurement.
{"formula": "BaCaCuGe2Si", "space_group": "Fmmm", "property": "plasma frequency and Fermi velocity", "method": {"name": "r²SCAN", "program": "The DFT code and BoltzTraP2 26.3.1", "known_error": "In our tests on 28 metals, its plasma frequencies missed the measured ones by 13% in the median and were mostly too high, most of all in the magnets Fe and FeSn, at 1.7 and 2.6 times the measured."}, "notes": ["BoltzTraP2 interpolated the bands from 6503 irreducible k-points. The sums over the Fermi surface are at 300 K, without spin–orbit coupling. The plasma frequency is Drude's, unscreened. All electrons are taken to have one mean free path λ, which isn't calculated. Correlations that make electrons heavier are left out."], "values": {"plasma_frequency_eV": 1.78, "rms_fermi_velocity_1e5_m_per_s": 4.33, "resistivity_times_mean_free_path_1e-16_ohm_m2": 69.3, "lowest_plasma_frequency_eV": 1.39, "highest_plasma_frequency_eV": 2.04, "resistivity_times_mean_free_path_along_best_axis_1e-16_ohm_m2": 53.1, "resistivity_times_mean_free_path_along_worst_axis_1e-16_ohm_m2": 117}, "structure": {"cell": {"a": 8.402, "b": 9.43, "c": 14.406}, "sites": [["Ba", "8h", 0, 0.2479, 0], ["Ca", "8f", 0.25, 0.25, 0.25], ["Cu", "8i", 0, 0, 0.3287], ["Ge", "16n", 0.2485, 0, 0.4101], ["Si", "8i", 0, 0, 0.1728]], "relaxed_in": "r²SCAN", "starting_structure": "a calculated one from the Open Quantum Materials Database"}, "ground_state": {"method": "r²SCAN", "program": "dft", "energy_above_hull_meV_per_atom": 29, "magnetic_order": "none"}, "notes_on_the_results": {"notes": ["The plasma frequency is 2.04 eV along c, 1.85 along a and 1.39 along b, with a root mean square of 1.78. On their own k-mesh, these sums have 0.15 states per eV and atom at the Fermi level.", "The resistivity times λ is 53.1 × 10⁻¹⁶ Ω m² along c, 62.9 along a and 117 along b, with a harmonic mean of 69.3."]}, "run_times": {"this_property": ["r²SCAN single point with band energies, 15 runs (12 atoms, 189 k-points): from 14 s (bands at 58 k-points) to 74 s (bands at 1,626 k-points) on 16 vCPUs, summing to 11 min.", "BoltzTraP2, band interpolation and Boltzmann transport, 5 runs (12 atoms, 5 bands): from 2 s (58 irreducible k-points) to 30 s (2,293 irreducible k-points) on 4 vCPUs (Intel Xeon), summing to 42 s.", "BoltzTraP2, band interpolation and Boltzmann transport (12 atoms, 5 bands, 6,503 irreducible k-points): 1.9 min on 32 vCPUs (AMD EPYC).", "Together these used 4.0 vCPU-hours."]}}